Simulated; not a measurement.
{"formula": "MnMoO4", "space_group": "P2/c", "property": "the electronic and static permittivities, Born charges and optical vibrations at Γ", "method": {"name": "the dielectric response, starting from the crystal as relaxed in HSE06", "program": "our DFT code", "run_in": "HSE06", "as_run": ["Our DFT code calculated the response to a field and the vibrations at Γ by perturbation theory in HSE06, for the relaxed crystal, in its magnetic order. The force constants come from a coarser k-mesh than usual, on which soft polar vibrations come out too soft."], "by_quantity": ["birefringence: HSE06, of the electrons alone, at long wavelengths; in size", "refractive index: HSE06, of the electrons alone, at long wavelengths"], "in_general": "Perturbation theory gives the electronic permittivity and, except in most magnets, the Born charges. Where it can't take the ground state's functional, another stands in. Harmonic vibrations give the ions' part. Against measurements, r²SCAN's electronic permittivity was typically 5% off (HSE06's 2%), at worst 31% high or 66% low, and the top frequency 3%. Across 120 crystals, r²SCAN's static permittivity was typically 4% off below 20, and 21% above. Our DFT code gives the electrons' response and force constants. A repeat uses VASP. Our own scripts take slopes where runs give only forces or Berry phases, impose symmetry and sum rules, find the modes, and apply Gonze and Lee's formulas.", "caveats": ["This is the dense wolframite form. The usual form is in C2/m, and is calculated apart."]}, "notes": ["Our DFT code calculated the response to a field and the vibrations at Γ by perturbation theory in HSE06, for the relaxed crystal, in its magnetic order. The force constants come from a coarser k-mesh than usual, on which soft polar vibrations come out too soft."], "values": {"electronic_permittivity": 5.18, "static_permittivity": 17.3, "refractive_index": 2.275, "birefringence": 0.218, "lowest_optical_vibration_at_Γ_in_cm⁻¹": 88, "highest_vibration_at_Γ_without_the_longitudinal_shift_in_cm⁻¹": 882, "highest_vibration_at_Γ_with_the_longitudinal_shift_in_cm⁻¹": 915}, "structure": {"cell": {"a": 4.809, "b": 5.796, "c": 4.931, "beta": 90.64}, "sites": [["Mn", "2e", 0, 0.192, 0.25], ["Mo", "2f", 0.5, 0.6862, 0.25], ["O", "4g", 0.2512, 0.1279, 0.6023], ["O", "4g", 0.2891, 0.3974, 0.0519]], "relaxed_in": "HSE06", "starting_structure": "a calculated one from the Materials Project"}, "notes_on_the_results": {"notes": ["Electronic permittivity ε∞, with the ions held: 4.64 along b, and from 5.26 to 5.63 in the plane of a and c, with a mean of 5.18. Well below the gap and above the vibrations, the mean gives a refractive index of 2.275, and the birefringence is 0.218.", "Born charges in e, as means over directions: Mn +2.83 (principal values +2.48, +2.63 and +3.39), Mo +6.10 (principal values +5.33, +5.50 and +7.46), O1 −2.12 (principal values −4.13, −1.32 and −0.92), O2 −2.34 (principal values −3.97, −2.09 and −0.96).", "Static permittivity, with the ions free and the cell held: 13.0 along b, and from 17.5 to 21.2 in the plane of a and c, with a mean of 17.3. Of the 12.1 that the ions add to the mean, 2.08 comes from the vibration at 135 cm⁻¹ (kinetic energy 56% O and 37% Mn), 2.03 from that at 196 cm⁻¹ (61% Mn and 34% O) and 1.87 from that at 270 cm⁻¹ (80% O and 19% Mn). The polar vibrations' mean frequency, weighted by what each adds and taken over inverse squares, is 208 cm⁻¹.", "Optical vibrations at Γ, without the longitudinal shift, run from 88 to 882 cm⁻¹, and number 33. The lowest one's kinetic energy is 64% Mo, 21% Mn and 15% O, and the highest one's 92% O. With the field that a long polar wave brings, the highest frequency in any direction is 915 cm⁻¹, and that vibration's kinetic energy is 79% O and 21% Mo."]}, "run_times": {"this_calculation": ["Our DFT code, HSE06 DFPT Γ-point phonons with their ground state (24 atoms, 18 k-points, spin-polarised): 42 min on 32 vCPUs (AMD EPYC).", "Our DFT code, HSE06 single point (24 atoms, 18 k-points, spin-polarised): 31 s on 16 vCPUs (AMD EPYC).", "Our DFT code, HSE06 DFPT permittivity and Born charges with their ground state (24 atoms, 18 k-points, spin-polarised): 15 min on 32 vCPUs (Intel Xeon).", "Together these used 31 vCPU-hours."]}}